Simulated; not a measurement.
{"film": "amorphous In–Ga–Zn oxide (In:Ga:Zn = 5:1:6)", "defect": "two H in an oxygen vacancy", "method": "Plane-wave PAW DFT in VASP 6.6.1, with the potentials In_d, Ga_d_GW, Zn, O and H, at 450 eV, in a periodic amorphous cell of about 72 metal atoms, made self-consistent at the one k-point (¼, ¼, ¼). Each run begins with a rough one in PBEsol, which in a charged cell gives a BRMIX warning, as it starts from neutral atoms. Every run is a single point at a structure that r²SCAN relaxed in our DFT code, in a cell that a learned potential had quenched. A defect's structure is a minimum from a search about one site. It needn't be the lowest there, nor its charge the stable one. The cell has one defect for about 100 O, and a uniform background cancels any charge. Its O are matched to the perfect film's by the least movement, which also names any vacant site, and a distance from the defect is from the nearest of that site and its H. r²SCAN and LAK are meta-GGAs, and HSE06 is a screened hybrid. A quadrupole coupling, as NMR sees it, is C_Q = eQV_zz/h, where V_zz is the largest principal value in size of the electric field gradient at the nucleus, with the atoms at rest and no spin. η is that tensor's asymmetry, from 0 to 1, and near 1 the sign of C_Q means little. Q is 2.85783 for ²H, −25.58 for ¹⁷O, 772 for ¹¹⁵In, 107 for ⁷¹Ga and 122 for ⁶⁷Zn, in mb (Pyykkö, Mol. Phys. 116, 1328, 2018), the last good to 8%. The cores are frozen, so their polarisation is left out. The atoms described are any H, any hydroxyl's O, the nearest metal to any H on metal and, where electrons are trapped, the nearby metal or pair of metals whose spheres gain most s electrons in r²SCAN. Beside an H, those must also match the metals that hold the electrons in our DFT code. If that leaves no O or no metal, the most changed one is added, which is that within 4 Å whose 1s level the defect moves most, up or down. In, Ga and Zn count as bonded to O within 2.65, 2.35 and 2.5 Å, and to H within 2.45, 2.2 and 2.25, and H to O within 1.3.", "film's_making": "The film is modelled by 7 cubic, periodic and stoichiometric cells of 162 atoms, with no surface and no hydrogen of their own. A learned potential cooled each from a melt, at 10 K/ps from 1,900 to 700 K, at no pressure. 1 more of this film's cells was dropped for beginning to crystallise. r²SCAN relaxed the cells to zero pressure, though a cube keeps a shear stress of about 1 GPa, and aged them: it put a vacancy (neutral, and +2) or a proton at each O, or a hydride beside each metal atom, relaxed, undid that and relaxed again, and kept any form that was over 0.04 eV lower with no O–O or metal–metal bond. A wider search can still find lower ones. A sputtered or ALD film isn't made so, and its structure may differ.", "known_errors": "Against PySCF's r²SCAN with all electrons in 11 small molecules, the gradients at In, Ga and Zn were on average 10 to 12% too small with the usual potentials, and 2 to 4% with semicore ones, which free the next s and p shells. With either they were about 4% too small at O, and 3% too large at H. In four cells of amorphous InGaZnO₄, semicore potentials raised In's by 10%, Ga's by 9% and Zn's by 4%. No value here is corrected for that. In five defects' cells with the usual potentials, a cutoff of 600 eV or four k-points moved an element's in r²SCAN by under 1% on average. No larger cell was tried, and no second code has repeated a film.", "lab_check": "Against seven measured couplings of Zn, Ga and O in crystalline oxides and hydroxides, r²SCAN's median miss was 20%, which misses our bar of 15%, LAK's 20% and HSE06's 18%. r²SCAN's were 20 to 26% too small at three Ga, 43% at the one Zn, and up to 17% too large at three O. With semicore potentials, which we tried afterwards, its median miss was 18%. We found none at In or H, or in a film.", "series": "Quadrupole couplings: pairs of H in oxygen vacancies in amorphous In–Ga–Zn oxide (In:Ga:Zn = 5:1:6)", "cell": {"name": "cell 4, site 151", "atoms_with_no_defect": "In30 Ga6 Zn36 O90", "side_Å": 12.75, "film's_density_g/cm³": 6.14}, "charge": "+2", "hydrogen_is": "one H on metal and a hydroxyl", "metals_about_the_vacant_site_in_the_perfect_film": "In2Ga", "atoms_within_4_Å_of_the_defect_or_described_below,_by_their_numbers_in_this_cell,_xyz_in_Å": "the vacant site: -0.08 0.24 -0.13; H 161: 0.00 0.00 0.00; H 162: 1.76 -0.12 3.84; O 134: 2.17 0.51 4.51; O 122: 1.38 -1.31 2.82; Ga 30: 1.40 -0.14 -0.88; In 29: -0.22 -0.72 1.71; Zn 42: 4.02 0.69 3.55; Zn 47: 2.32 -0.65 6.19; Zn 59: 1.23 -2.57 4.27; In 11: 1.36 2.44 3.77; O 92: 1.90 1.63 -1.06; O 103: -0.21 1.16 2.69; O 84: 0.90 -1.13 -2.31; Zn 41: 2.93 -1.76 1.78; O 108: -1.61 2.71 0.10; O 127: 2.78 -0.89 0.03; O 131: -0.11 -2.93 0.48; O 102: 3.08 2.23 2.45; O 111: 2.74 -2.55 5.49; O 104: 4.53 -0.86 2.54; Zn 50: -0.63 2.76 1.69; O 83: -2.12 -1.41 1.94; Zn 57: -0.04 -2.82 -1.54; In 9: -1.00 2.89 -1.81; O 88: -2.46 1.09 -2.21; Zn 46: -1.38 1.14 4.38; O 159: 4.28 -0.30 6.22; Zn 48: -2.19 -2.73 0.41; Zn 63: -2.37 -0.90 -2.62; O 143: -1.98 -2.52 -1.57; O 76: 0.07 1.91 -3.30; O 152: -0.36 2.68 4.95; O 75: -0.70 -2.77 4.76; O 149: 0.99 -1.39 -5.34; Zn 54: 0.62 0.05 -3.96; O 105: -3.89 -0.63 -0.18; In 2: 3.26 2.25 0.39; O 130: -1.88 -0.49 5.37; Ga 31: -3.89 1.02 -1.00", "nuclei": [{"nucleus": "²H of atom 161", "is": "an H on metal", "neighbours_(and_how_many_O_each_metal_has)": "Ga at 1.67 Å (3 O), In at 1.87 Å (4 O); nearest O at 2.72 and 2.73 Å", "C_Q_MHz": {"r²SCAN": 0.07, "LAK": 0.073, "HSE06": 0.072}, "η": {"r²SCAN": 0.33, "LAK": 0.32, "HSE06": 0.34}}, {"nucleus": "²H of atom 162", "is": "a hydroxyl's H", "neighbours_(and_how_many_O_each_metal_has)": "nearest O at 1.011 and 1.61 Å; its O has Zn at 2.04 Å (5 O), Zn at 2.09 Å (4 O), In at 2.22 Å (6 O)", "C_Q_MHz": {"r²SCAN": 0.17, "LAK": 0.167, "HSE06": 0.17}, "η": {"r²SCAN": 0.07, "LAK": 0.07, "HSE06": 0.07}}, {"nucleus": "¹⁷O of atom 134", "is": "a hydroxyl's O", "neighbours_(and_how_many_O_each_metal_has)": "Zn at 2.04 Å (5 O), Zn at 2.09 Å (4 O), In at 2.22 Å (6 O); H at 1.011 Å", "from_the_defect_Å": 1.01, "in_the_perfect_film": "Zn at 1.98 Å (5 O), Zn at 2.08 Å (4 O), In at 2.13 Å (6 O), In at 2.27 Å (6 O)", "moved_from_there_Å": 0.79, "in_the_perfect_film_in_r²SCAN": {"C_Q_MHz": 2.49, "η": 0.22}, "C_Q_MHz": {"r²SCAN": -3.37, "LAK": -3.71, "HSE06": -3.38}, "η": {"r²SCAN": 0.62, "LAK": 0.5, "HSE06": 0.67}}, {"nucleus": "⁷¹Ga of atom 30", "is": "the nearest metal to an H on metal", "neighbours": "O at 1.81, 1.82 and 1.84 Å; H at 1.67 Å; nearest metal In at 3.12 Å", "from_the_defect_Å": 1.66, "in_the_perfect_film": "O at 1.80, 1.82, 1.84 and 1.92 Å; nearest metal In at 2.96 Å", "moved_from_there_Å": 0.15, "in_the_perfect_film_in_r²SCAN": {"C_Q_MHz": 22.2, "η": 0.3}, "C_Q_MHz": {"r²SCAN": 16.6, "LAK": 16.5, "HSE06": 17.7}, "η": {"r²SCAN": 0.63, "LAK": 0.65, "HSE06": 0.64}}], "other_atoms_within_4_Å": {"columns": "the atom (and its neighbours), its distance from the defect in Å, C_Q in MHz in the perfect film in r²SCAN, the same here in r²SCAN, LAK and HSE06, and η here in r²SCAN", "rows": ["O 122 (InZn2) 1.61 4.52 3.21 2.99 3.38 0.69", "In 29 (4 O and 1 H, was 4 O) 1.87 195 -214 -213 -230 0.56", "Zn 42 (4 O) 2.41 16.6 23.7 24.2 24.4 0.74", "Zn 47 (5 O) 2.47 24.3 -21.9 -22.2 -22.6 0.43", "Zn 59 (4 O) 2.55 14.7 11.7 12.1 12.2 0.52", "In 11 (6 O) 2.59 176 -173 -173 -184 0.42", "O 92 (InGaZn, was In2GaZn) 2.60 -2.65 4.50 4.15 4.71 0.39", "O 103 (In2Zn2) 2.62 -2.00 2.15 -1.95 -2.29 0.98", "O 84 (GaZn3) 2.73 4.07 4.30 4.05 4.46 0.51", "Zn 41 (4 O) 2.88 -13.7 11.2 11.5 11.4 0.65", "O 108 (In2Zn, was In2Zn2) 2.92 3.94 4.11 3.77 4.35 0.75", "O 127 (InGaZn) 2.92 4.19 4.36 4.04 4.59 0.51", "O 131 (In2Zn2, was InZn2) 2.97 -4.01 -3.70 -3.43 -3.96 0.52", "O 102 (In3Zn) 3.02 -3.12 2.63 2.54 -2.79 0.99", "O 111 (InZn3) 3.10 3.95 3.83 3.58 3.98 0.56", "O 104 (Zn4) 3.14 -2.85 2.55 2.38 2.65 0.90", "Zn 50 (4 O) 3.17 -21.0 26.9 27.4 27.4 0.64", "O 83 (InZn3) 3.20 3.39 3.52 3.16 3.74 0.67", "Zn 57 (4 O) 3.21 -21.8 -19.9 -20.2 -20.9 0.52", "In 9 (5 O, was 6 O) 3.27 -367 -341 -338 -362 0.49", "O 88 (In2GaZn) 3.27 -2.66 3.79 3.51 3.97 0.64", "Zn 46 (4 O) 3.43 -19.7 -18.1 -18.5 -19.1 0.73", "O 159 (InZn3) 3.47 3.02 2.79 2.66 2.90 0.43", "Zn 48 (4 O) 3.53 15.7 18.8 19.4 19.2 0.37", "Zn 63 (4 O) 3.57 -20.1 -18.1 -18.4 -18.8 0.30", "O 143 (InZn3) 3.57 -1.83 1.85 1.79 1.91 0.75", "O 76 (In2Zn2) 3.58 3.31 5.18 4.81 5.43 0.59", "O 152 (In2Zn) 3.68 4.37 4.54 4.17 4.80 0.54", "O 75 (In2Zn2) 3.74 1.62 1.76 1.75 1.79 0.39", "O 149 (InZn3) 3.87 2.90 3.09 2.98 3.19 0.46", "Zn 54 (5 O) 3.89 21.5 15.6 15.9 15.5 0.48", "O 105 (InGaZn) 3.91 -4.79 -4.74 -4.61 -4.88 0.79", "In 2 (4 O) 3.94 174 177 174 186 0.79", "O 130 (InZn3) 3.97 -1.62 -1.77 -1.60 -1.94 0.47", "Ga 31 (4 O) 3.98 -12.4 -12.7 -12.8 -13.3 0.70"]}, "run_times": ["r²SCAN ground state, with core levels and field gradients, in VASP, 2 runs (162 to 163 atoms): 524 to 558 s each on 16 vCPUs (AMD EPYC, Intel Xeon).", "LAK ground state, with core levels and field gradients, in VASP (163 atoms): 540 s on 16 vCPUs (AMD EPYC).", "HSE06 ground state, with core levels and field gradients, in VASP (163 atoms): 3,823 s on 16 vCPUs (Intel Xeon)."]}